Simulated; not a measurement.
{"formula": "GaAs", "space_group": "F-43m", "property": "point defect", "of": {"defect": "Li on Ga's site"}, "method": {"name": "r²SCAN supercell at one k-point, searched from several starting structures in PBEsol, corrected for its size, and set against HSE06's band edges, with the energies of the states that are stable or nearly so from a larger supercell of 128 atoms", "program": "VASP 6.6.1, with our DFT code for the band edges and the permittivity, and pydefect 0.10.1 for the correction", "known_error": "This sort of defect wasn't checked systematically, but donors' levels deeper than 0.1 eV were 0.4 eV from measured ones on average, and anion vacancies' 0.6 eV; formation energies were 0.5 eV off for Schottky and Frenkel pairs, nearly all in halides, and a like calculation of neutral oxygen vacancies was 0.8 eV off; those tests had no larger supercell."}, "notes": ["Charges from 0 to −2 were calculated, in a supercell of 54 atoms whose images lie 12.0 Å apart. There, at one mean-value k-point, away from Γ, VASP relaxed eight defect structures with PBEsol, and then, with r²SCAN, the best at each charge that the defect held. A relaxation stops, often at its first step in the second functional, once it is predicted to gain under 4 meV more in the first or 8 meV in the second, and that gain is counted. One that runs out of steps may have up to 50 meV left. The size correction (after Kumagai and Oba) uses a static permittivity of 13.6.", "Only the nearest neighbours are listed, so longer bonds may be left out."], "values": {"host_band_gap_eV": 1.35, "stable_charges": [0, -1, -2], "further_charges_may_be_stable": true, "transition_levels": [{"charges": "0/-1", "above_valence_band_eV": 0.03, "below_conduction_band_eV": 1.32, "kind": "shallow acceptor"}, {"charges": "-1/-2", "above_valence_band_eV": 0.12, "below_conduction_band_eV": 1.23, "kind": "shallow acceptor"}], "formation_energy_with_fermi_level_at_valence_band_top_eV": {"0": 2.2, "-1": 2.23, "-2": 2.35}, "formation_energy_with_fermi_level_in_mid_gap_eV": 0.99, "growth_for_these_energies": {"favours_the_defect": "most", "chemical_potentials_from_elements_at_0_K_eV": {"Li": -1.15, "Ga": -0.89}, "in_equilibrium_with": ["solid Li₃As₁₁ (structure by analogy)", "solid Li₃GaAs₂ from our own calculations"]}}, "measured": ["Measured on GaAs (F-43m): defect level above the valence band 0.23 eV (for Li, acceptor).", "Measured on GaAs (F-43m): defect level above the valence band 0.143 eV (for Li, acceptor).", "Measured on GaAs (F-43m): defect level above the valence band 0.05 eV (for Li, acceptor, second of two levels).", "Measured on GaAs (zincblende, F-43m): defect level above the valence band 0.05 eV (for Li, acceptor).", "Measured on GaAs (F-43m): defect level above the valence band 23 meV (for Li, acceptor, one of two levels).", "Measured on GaAs (F-43m): defect level above the valence band 0.044 eV (for Li, acceptor)."], "structure": {"cell": {"a": 5.666}, "sites": [["Ga", "4a", 0, 0, 0], ["As", "4c", 0.25, 0.25, 0.25]], "relaxed_in": "r²SCAN", "starting_structure": "a measured one from the Crystallography Open Database"}, "ground_state": {"method": "r²SCAN", "program": "our DFT code", "energy_above_hull_meV_per_atom": 0, "magnetic_order": "none"}, "notes_on_the_results": {"notes": ["Aligned by the mean electrostatic potential, HSE06's valence-band top lies 0.16 eV below r²SCAN's, and its conduction-band bottom 0.25 eV above r²SCAN's, whose gap is 0.94 eV with the supercell's settings. Unless it is said below, a deep level stays put while those edges move, so its depth changes by that edge's shift.", "With r²SCAN, VASP also relaxed the states that are stable or nearly so in a larger supercell, of 128 atoms whose images lie 16.0 Å apart, and corrected them likewise. That changed their energies by −0.02 eV at −2. The results include those changes, while the structures and any other state's energy are the first cell's. Counting from the valence-band top, the first cell alone gave (0/−1) shallow, about 0.031 eV from the valence-band top by a hydrogen-like model; (−1/−2) shallow, about 0.12 eV from the valence-band top by a hydrogen-like model.", "The level (0/−1) is shallow: no deeper state of its hole was found by a search that began in PBEsol, and a hydrogen-like model with a calculated band mass of 0.41 free-electron masses binds it by roughly 0.031 eV. The level (−1/−2) is shallow: no deeper state of its hole was found by a search that began in PBEsol, and a hydrogen-like model with a calculated band mass of 0.41 free-electron masses binds it by roughly 0.12 eV.", "At a charge of −2, it has 4 As at 2.37 to 2.41 Å, where Ga had 4 As at 2.45 Å.", "No run was made at a positive charge, since the search stops where PBEsol shows no level of the defect's own for more holes, so such a state isn't ruled out.", "With the Fermi level less than 0.18 eV below the conduction-band bottom its energy is below zero, so it would form until it had pushed the Fermi level back.", "The functionals r²SCAN, HSE06 and DD-RSH-CAM agree that this defect can turn negative (an acceptor level), and that it is stable at a charge of 0, −1 and −2. A level counts here however deep it is, and needn't dope the crystal. Further charges may be stable in each. No level has a value in two of them. These results aren't independent: each hybrid starts from r²SCAN's structures and spins and tries no other charge, and r²SCAN takes HSE06's band edges.", "Across a series of dopants on Ga's site in this crystal, r²SCAN, HSE06 and DD-RSH-CAM mostly agree on the trend of the levels that all three give as values. Among 19 dopants, 142 pairs of those levels have the same charges and lie at least 5% of the gap apart in some functional, and all three put 128 of these pairs in the same order. That leaves out any level that one of them doesn't settle, on which they may agree less. On whether a dopant can turn positive, negative, both or neither anywhere in the gap, they agree for 26 of the 29 whose stable charges all three give.", "The remaining notes are on the crystal's structure and ground state.", "At its size, the gap in r²SCAN is typically 20 to 40% too narrow, by our tests, and can be under half the real one."]}, "run_times": {"this_property": ["Our DFT code, r²SCAN single point (2 atoms, 6×6×6 k-mesh): 3 s on 4 vCPUs (AMD EPYC).", "Our DFT code, HSE06 single point with band energies (2 atoms, 7×7×7 k-mesh, bands at 1 k-point): 8 s on 16 vCPUs (AMD EPYC).", "Our DFT code, r²SCAN single point with band energies (2 atoms, 7×7×7 k-mesh, bands at 4 k-points): 4 s on 4 vCPUs (AMD EPYC).", "Our DFT code, r²SCAN DFPT Γ-point phonons, permittivity and Born charges with their ground state (2 atoms, 8×8×8 k-mesh, further k-points of its own for the field's response): 16 s on 4 vCPUs (Intel Xeon).", "pydefect, finite-size charge corrections, 7 runs: 2 s each on 4 vCPUs, summing to 14 s.", "Its runs, timed or not, include those on the perfect crystal, and any on an element, but not those behind its hull of competing phases."]}}